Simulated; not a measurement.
{"material": "amorphous La₆₂Si₃₈ oxide", "family": "amorphous high-κ oxides", "design": {"base": "La", "second": "Si", "second_percent": 38, "third": null, "third_percent": 0, "fourth": null, "fourth_percent": 0, "nitrogen": 0}, "nominal_atomic_percent": {"La": 23.05, "O": 62.83, "Si": 14.13}, "method": "One cell of this glass, which learned potentials quenched from the melt and DFT then relaxed. One cell's values scatter about the glass's. Springs kept the hot anions from pairing. So fast a quench leaves more disorder than a real glass has, and the composition may really crystallise or unmix. VASP then calculated the cells in r²SCAN+rVV10 at one k-point, without spin. A cell counts as relaxed if no force is over 0.15 eV/Å. A learned potential proposes how the ions follow a strain or a field, and directions in which it slides are pinned. That can leave one cell's modulus a fifth too high. The moduli are Voigt's averages, an upper bound. Neighbours are counted within 1.32 times the cation's usual distance to its three nearest anions, and their means are over the cations. The mean bond length averages each kind of bond's median. The formation energy is from the elements' crystals and molecules, whose runs had their own cutoff and k-meshes, with no correction. The electrons' responses are plain r²SCAN's. The spectrum is of independent electrons on a finer mesh, with the empty bands raised by HSE06's shift. Tauc's line is fitted where α is 30,000 to 200,000 per cm, and no gap is given where it ends well below the cells' lowest transitions. The index is at 633 nm, from ε∞ in a finite field, with that spectrum's dispersion.", "check_against_measurements": {"summary": "Against measurements on dense films and bulk glasses of oxides and oxynitrides, this method's mean error, and its root-mean-square error in a change, were: density 1% low and 5% (45 cases); Young's modulus 18% low and 21% (29 cases); index 1% high and 3% (34 cases); dielectric constant κ 3% low and 37% (76 cases); Tauc gap 13% low and 23% (31 cases, and 1 with no value). Over amorphous materials of all sorts, they were 1% high and 2% for 50 bond lengths, and 1% high and 13% for 53 coordination numbers. No formation energy or thermal conductivity was compared.", "properties": {"density": {"bar": "met", "least_change_taken_as_resolved": "12%"}, "Young's modulus": {"bar": "missed, with an error in a change of 21% (23% among films), against a bar of 11% and 64% for predicting no change", "least_change_taken_as_resolved": "26%"}, "refractive index": {"bar": "missed, with an error in a change of 4.1% among films, against a bar of 3.5% and 19% for predicting no change", "least_change_taken_as_resolved": "7%"}, "dielectric constant κ": {"bar": "missed, with an error in a change of 37% (45% among films), against a bar of 15% and 90% for predicting no change", "least_change_taken_as_resolved": "57%"}, "Tauc gap": {"bar": "missed, with an error in a change of 23%, against a bar of 9% and 39% for predicting no change", "least_change_taken_as_resolved": "26%"}, "mean bond length": {"bar": "missed, with an error in a change of 2.7% among films, against a bar of 2% and 22% for predicting no change", "least_change_taken_as_resolved": "4%"}, "mean coordination number": {"bar": "missed, with an error in a change of 13% (15% among films), against a bar of 10% and 69% for predicting no change", "least_change_taken_as_resolved": "17%"}}}, "atoms_in_the_cell": {"La": 22, "O": 61, "Si": 14}, "density_g_per_cm3": 5.089, "youngs_modulus_gpa": 80.559, "mean_coordination": 5.944, "mean_bond_length_angstrom": 2.286, "formation_energy_ev_per_atom": -3.514, "static_dielectric_constant": 15.108, "refractive_index": 1.872, "tauc_gap_ev": 5.995, "bulk_modulus_gpa": 65.78, "shear_modulus_gpa": 31.082, "electronic_dielectric_constant": 3.426, "hse06_gap_between_levels_at_gamma_ev": 5.571, "failures": [], "structure_from_the_learned_potential": {"cubic_cell_side_angstrom": 11.347, "positions_angstrom": {"La": [[8.738, 1.985, 4.827], [4.678, 4.51, 7.332], [0.487, 3.519, 5.795], [6.684, 11.287, 2.688], [10.768, 0.367, 2.265], [0.575, 9.884, 8.18], [3.54, 2.029, 1.482], [1.94, 6.759, 6.657], [3.078, 9.527, 3.347], [3.303, 1.514, 4.949], [9.107, 9.013, 4.946], [1.827, 6.26, 11.174], [7.982, 2.924, 8.859], [3.488, 5.141, 3.609], [0.391, 1.641, 10.3], [7.156, 7.868, 8.652], [6.214, 10.958, 6.501], [4.637, 9.549, 11.012], [8.583, 5.901, 3.231], [0.368, 3.731, 2.069], [8.698, 10.266, 10.905], [5.541, 4.869, 0.376]], "O": [[4.092, 0.514, 6.963], [10.743, 2.434, 3.759], [10.313, 3.307, 9.085], [3.028, 6.208, 8.786], [10.055, 0.114, 9.106], [1.224, 8.532, 10.312], [5.31, 3.491, 2.587], [1.828, 11.012, 10.015], [11.229, 10.488, 0.271], [4.383, 6.876, 6.39], [1.183, 9.748, 5.918], [4.062, 7.107, 11.036], [6.374, 6.408, 1.947], [8.598, 6.421, 5.493], [5.261, 7.305, 4.07], [1.574, 11.287, 3.821], [7.272, 1.06, 10.236], [9.481, 3.975, 6.293], [4.725, 8.392, 8.863], [9.9, 10.093, 6.97], [10.891, 5.979, 9.834], [2.385, 3.085, 3.471], [7.7, 10.297, 8.305], [0.938, 1.065, 6.09], [9.397, 4.276, 1.82], [4.877, 3.812, 5.064], [0.662, 4.851, 7.772], [6.62, 8.443, 6.295], [4.483, 9.443, 5.317], [2.437, 9.76, 1.008], [8.505, 1.138, 7.156], [1.922, 7.271, 4.051], [10.552, 7.665, 3.551], [9.985, 2.106, 0.533], [5.598, 5.914, 9.321], [4.716, 0.556, 9.499], [10.481, 11.001, 4.541], [7.443, 4.016, 4.191], [4.15, 0.353, 3.179], [9.455, 8.248, 9.508], [1.027, 4.043, 10.432], [7.584, 8.267, 3.242], [5.079, 2.682, 10.945], [7.166, 4.74, 7.241], [3.266, 4.688, 1.174], [5.379, 0.325, 0.613], [5.258, 9.004, 2.077], [6.222, 1.704, 4.506], [7.731, 3.616, 11.286], [1.295, 1.75, 1.068], [9.104, 6.158, 7.997], [2.514, 4.782, 5.808], [11.346, 7.633, 7.75], [8.741, 10.649, 1.765], [7.686, 10.873, 4.779], [8.011, 1.996, 2.235], [0.787, 6.256, 1.887], [0.142, 5.274, 4.147], [5.787, 2.308, 7.91], [6.812, 8.938, 10.684], [3.239, 2.688, 8.198]], "Si": [[10.246, 7.059, 8.777], [9.042, 11.122, 7.857], [6.135, 7.803, 2.734], [5.209, 8.008, 5.595], [0.041, 4.507, 9.212], [4.354, 1.544, 8.199], [8.684, 2.967, 1.101], [1.337, 9.917, 11.158], [8.572, 5.287, 6.636], [5.734, 1.232, 10.652], [6.028, 3.26, 4.034], [0.498, 6.711, 3.433], [4.317, 6.933, 9.424], [0.64, 11.094, 5.164]]}}, "structure_relaxed_by_dft": {"cubic_cell_side_angstrom": 11.302, "positions_angstrom": {"La": [[8.702, 1.974, 4.814], [4.618, 4.495, 7.308], [0.501, 3.487, 5.79], [6.646, 11.223, 2.695], [10.734, 0.33, 2.26], [0.652, 9.882, 8.122], [3.537, 2.029, 1.456], [1.891, 6.755, 6.589], [3.073, 9.479, 3.347], [3.316, 1.503, 4.919], [9.059, 8.959, 4.975], [1.817, 6.24, 11.119], [7.949, 2.947, 8.801], [3.47, 5.13, 3.591], [0.403, 1.63, 10.26], [7.116, 7.838, 8.624], [6.197, 10.957, 6.511], [4.603, 9.524, 10.966], [8.568, 5.896, 3.21], [0.361, 3.704, 2.065], [8.677, 10.203, 10.862], [5.513, 4.865, 0.356]], "O": [[4.02, 0.465, 6.942], [10.704, 2.406, 3.76], [10.289, 3.279, 9.039], [2.983, 6.199, 8.734], [10.063, 0.118, 9.086], [1.242, 8.482, 10.233], [5.286, 3.484, 2.571], [1.858, 10.968, 10.002], [11.181, 10.403, 0.275], [4.341, 6.883, 6.383], [1.207, 9.635, 5.862], [4.04, 7.075, 10.993], [6.363, 6.381, 1.928], [8.581, 6.415, 5.469], [5.231, 7.271, 4.057], [1.584, 11.236, 3.811], [7.264, 1.069, 10.151], [9.432, 3.951, 6.277], [4.68, 8.392, 8.823], [9.921, 10.084, 6.935], [10.85, 5.951, 9.814], [2.359, 3.069, 3.478], [7.709, 10.237, 8.269], [0.92, 0.999, 6.122], [9.352, 4.262, 1.823], [4.855, 3.815, 5.052], [0.631, 4.874, 7.712], [6.61, 8.411, 6.29], [4.503, 9.446, 5.28], [2.419, 9.657, 1.023], [8.482, 1.15, 7.146], [1.938, 7.251, 3.995], [10.518, 7.671, 3.535], [9.949, 2.095, 0.548], [5.563, 5.894, 9.267], [4.693, 0.529, 9.458], [10.452, 10.913, 4.508], [7.425, 4.023, 4.178], [4.135, 0.37, 3.134], [9.395, 8.203, 9.517], [1.067, 4.025, 10.36], [7.548, 8.263, 3.24], [5.058, 2.684, 10.855], [7.11, 4.746, 7.209], [3.248, 4.673, 1.18], [5.392, 0.335, 0.606], [5.219, 8.97, 2.062], [6.183, 1.703, 4.513], [7.694, 3.619, 11.232], [1.3, 1.724, 1.07], [9.065, 6.136, 7.98], [2.516, 4.752, 5.8], [11.296, 7.639, 7.734], [8.705, 10.617, 1.76], [7.67, 10.856, 4.796], [7.944, 1.988, 2.231], [0.748, 6.213, 1.863], [0.147, 5.276, 4.162], [5.723, 2.272, 7.84], [6.774, 8.913, 10.65], [3.157, 2.645, 8.185]], "Si": [[10.207, 7.042, 8.763], [9.043, 11.088, 7.838], [6.107, 7.775, 2.72], [5.193, 7.994, 5.58], [0.053, 4.492, 9.162], [4.289, 1.513, 8.164], [8.634, 2.953, 1.098], [1.338, 9.849, 11.116], [8.529, 5.276, 6.61], [5.729, 1.231, 10.586], [6.011, 3.26, 4.022], [0.494, 6.698, 3.405], [4.28, 6.921, 9.37], [0.648, 11.008, 5.149]]}}, "run_times": ["melt and quench on the learned potential PET-MAD-S 1.6 (with VASP's single points, to correct its pressure), 6 runs (97 to 102 atoms): 7,015 to 8,743 s each on 4 vCPUs (AMD EPYC).", "r²SCAN+rVV10 relaxation in VASP, 6 runs (97 to 102 atoms): 494 to 1,021 s each on 16 vCPUs (AMD EPYC, Intel Xeon).", "r²SCAN response to a field in VASP, 4 runs (97 to 102 atoms): 2,004 to 4,502 s each on 16 vCPUs (AMD EPYC).", "r²SCAN+rVV10 force constants in VASP, 4 runs (97 to 102 atoms): 1,014 to 1,413 s each on 16 vCPUs (AMD EPYC, Intel Xeon).", "r²SCAN+rVV10 elastic constants in VASP, 6 runs (97 to 102 atoms): 1,483 to 2,812 s each on 16 vCPUs (AMD EPYC, Intel Xeon).", "HSE06 levels in VASP, 4 runs (97 to 102 atoms): 303 to 564 s each on 16 vCPUs (AMD EPYC, Intel Xeon).", "r²SCAN optical spectrum in VASP, 4 runs (97 to 102 atoms): 1,081 to 1,951 s each on 16 vCPUs (AMD EPYC)."]}